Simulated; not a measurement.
{"formula": "Ca(H2PO4)2·H2O", "space_group": "P-1", "property": "phonon spectrum", "method": {"name": "harmonic phonons by finite displacements in r²SCAN+rVV10", "program": "The DFT code for the forces and phonopy 4.13 for the interpolation, with our own scripts for the force constants and sums", "known_error": "In our tests of r²SCAN on insulators without moments, the highest optical frequency at Γ, without any longitudinal shift, was typically 1.3% from the measured one (91 crystals) and the entropy at 298 K 1.2% (62), with nine in ten within about 6 and 4%, but one soft polar mode was 30% too low."}, "notes": ["The force constants are from frozen waves at 8 distinct wavevectors, on a superlattice that is at least 11 Å across.", "The LO–TO splitting is from Born charges and ε∞ found by perturbation theory with r²SCAN.", "The optical frequencies at Γ are without the shift of the longitudinal modes.", "The sums over the modes are given whether or not the crystal survives to each temperature, and leave out anharmonicity and thermal expansion.", "An instability between the calculated wavevectors could be missed, as could a weak one to a uniform strain.", "The Debye temperature is that of a Debye spectrum with the same mean frequency, and can lie far from the usual one, which rests on the sound waves.", "The dispersion's lines are in the reciprocal axes of the conventional cell, and run from Γ up to the wave that doubles the primitive cell. A point with * is interpolated, which is least sure for the lowest branches, and can make a real mode imaginary. At ζ = 0 the longitudinal modes have their shift for that direction. Only the lowest and the highest modes are listed, and … stands for the rest.", "Wavevectors q are in the reciprocal axes of the conventional cell.", "The remaining notes are on the crystal's structure and ground state.", "The gap in r²SCAN+rVV10 is typically 20 to 30% too narrow, by our tests."], "caution": "Some of these results are doubtful; see the notes after them.", "structure": {"cell": {"a": 5.582, "b": 6.139, "c": 11.851, "alpha": 93.12, "beta": 96.38, "gamma": 114.05}, "sites": [["Ca", "2i", 0.0388, 0.2746, 0.1035], ["H", "2i", 0.0462, 0.2147, 0.4922], ["H", "2i", 0.0494, 0.639, 0.3079], ["H", "2i", 0.1611, 0.618, 0.6948], ["H", "2i", 0.3105, 0.4338, 0.7927], ["H", "2i", 0.3416, 0.7928, 0.522], ["H", "2i", 0.4363, 0.0452, 0.1954], ["P", "2i", 0.2708, 0.1136, 0.3738], ["P", "2i", 0.4692, 0.2226, 0.902], ["O", "2i", 0.0698, 0.5015, 0.7458], ["O", "2i", 0.1504, 0.2763, 0.4288], ["O", "2i", 0.1735, 0.8716, 0.4216], ["O", "2i", 0.2143, 0.0984, 0.2456], ["O", "2i", 0.2384, 0.1593, 0.9671], ["O", "2i", 0.253, 0.6718, 0.0348], ["O", "2i", 0.4061, 0.9779, 0.8281], ["O", "2i", 0.4178, 0.7538, 0.594], ["O", "2i", 0.4787, 0.4153, 0.817]], "relaxed_in": "r²SCAN+rVV10", "starting_structure": "a measured one from the Crystallography Open Database"}, "values": {"has_imaginary_modes": false, "highest_frequency_cm-1": 3583, "optical_frequencies_at_gamma_cm-1": [49, 72, 88, 88, 96, 109, 120, 123, 125, 132, 136, 144, 147, 151, 155, 161, 178, 181, 192, 204, 211, 222, 223, 229, 232, 237, 250, 251, 262, 272, 280, 298, 311, 334, 343, 354, 360, 394, 401, 430, 453, 481, 487, 492, 498, 515, 516, 527, 530, 535, 549, 568, 573, 582, 582, 622, 640, 665, 666, 721, 733, 804, 809, 882, 892, 900, 908, 928, 935, 957, 959, 965, 970, 982, 1002, 1013, 1081, 1086, 1115, 1146, 1160, 1170, 1184, 1195, 1219, 1262, 1266, 1273, 1282, 1290, 1328, 1680, 1689, 2812, 2826, 2954, 2975, 3020, 3023, 3111, 3243, 3399, 3402, 3570, 3573], "highest_longitudinal_frequency_at_gamma_cm-1": 3583, "frequencies_at_zone_boundary_cm-1": {"q = (0, 0, 1/2)": [36, 44, 51, 52, 61, 67, 87, 93, 100, 120, 122, 125, 133, 138, 140, 147, 150, 153, 167, 171, 197, 200, 206, 209, 218, 225, 228, 240, 241, 248, 262, 264, 270, 286, 301, 309, 334, 344, 352, 362, 396, 399, 431, 453, 479, 491, 497, 508, 517, 522, 529, 529, 538, 551, 567, 576, 578, 583, 621, 640, 665, 666, 722, 734, 804, 810, 884, 897, 901, 909, 930, 934, 955, 960, 967, 970, 986, 1000, 1013, 1081, 1115, 1139, 1155, 1171, 1171, 1185, 1195, 1219, 1262, 1267, 1275, 1282, 1297, 1328, 1687, 1689, 2826, 2826, 2975, 2977, 3020, 3023, 3111, 3294, 3401, 3402, 3573, 3574], "q = (0, 1/2, 1/2)": [36, 69, 71, 73, 77, 88, 93, 101, 107, 110, 111, 115, 127, 136, 137, 151, 152, 173, 181, 185, 186, 193, 195, 207, 215, 215, 226, 234, 245, 247, 256, 262, 282, 286, 309, 311, 342, 346, 365, 365, 398, 400, 440, 442, 483, 490, 490, 499, 504, 512, 512, 517, 527, 560, 575, 583, 595, 601, 628, 639, 658, 673, 724, 730, 805, 835, 883, 896, 898, 902, 923, 928, 955, 961, 970, 985, 1002, 1008, 1013, 1093, 1101, 1118, 1134, 1152, 1158, 1199, 1204, 1221, 1243, 1246, 1296, 1300, 1314, 1320, 1674, 1682, 2816, 2822, 2964, 2967, 3021, 3022, 3121, 3201, 3416, 3419, 3576, 3579], "q = (0, 1/2, 0)": [39, 68, 73, 76, 76, 88, 89, 100, 105, 107, 117, 119, 125, 140, 142, 151, 156, 156, 160, 182, 185, 203, 206, 212, 216, 221, 230, 235, 247, 250, 253, 259, 272, 287, 307, 313, 343, 346, 362, 368, 398, 399, 440, 443, 486, 486, 494, 494, 507, 511, 515, 520, 522, 559, 576, 584, 595, 601, 628, 639, 658, 673, 724, 731, 805, 835, 882, 897, 898, 900, 925, 927, 957, 958, 970, 985, 1003, 1007, 1017, 1092, 1096, 1116, 1136, 1152, 1158, 1200, 1203, 1221, 1243, 1246, 1296, 1303, 1314, 1319, 1674, 1682, 2815, 2822, 2964, 2966, 3021, 3022, 3121, 3201, 3416, 3419, 3577, 3579], "q = (1/2, 1/2, 0)": [62, 70, 82, 84, 94, 102, 103, 103, 112, 116, 124, 129, 137, 143, 144, 148, 157, 160, 167, 171, 180, 200, 205, 207, 216, 223, 228, 230, 241, 242, 250, 272, 281, 285, 304, 309, 339, 344, 350, 362, 409, 410, 440, 442, 484, 486, 503, 504, 514, 515, 519, 525, 535, 544, 569, 570, 579, 580, 633, 643, 672, 678, 724, 740, 778, 810, 884, 890, 896, 899, 925, 927, 965, 972, 988, 994, 999, 1000, 1053, 1077, 1087, 1091, 1114, 1120, 1208, 1212, 1219, 1239, 1245, 1250, 1267, 1296, 1308, 1310, 1677, 1683, 2836, 2840, 2986, 2996, 3048, 3067, 3132, 3172, 3405, 3406, 3570, 3571], "q = (1/2, 0, 0)": [68, 85, 85, 92, 95, 101, 103, 110, 114, 114, 127, 132, 136, 148, 152, 153, 168, 169, 172, 179, 188, 194, 199, 202, 215, 221, 226, 230, 244, 254, 259, 263, 272, 297, 305, 307, 332, 346, 354, 356, 410, 413, 432, 443, 491, 494, 504, 506, 512, 512, 517, 518, 531, 536, 564, 581, 588, 589, 635, 644, 674, 675, 724, 750, 787, 791, 885, 887, 896, 897, 938, 941, 962, 963, 968, 976, 992, 998, 1057, 1077, 1084, 1092, 1118, 1130, 1182, 1208, 1216, 1246, 1264, 1274, 1279, 1286, 1295, 1316, 1675, 1682, 2842, 2843, 2975, 2977, 3036, 3076, 3155, 3156, 3404, 3407, 3574, 3578], "q = (1/2, 1/2, 1/2)": [72, 75, 86, 88, 90, 94, 103, 105, 108, 111, 123, 124, 135, 146, 150, 153, 156, 161, 162, 169, 178, 184, 202, 215, 223, 224, 230, 236, 240, 242, 257, 265, 280, 284, 304, 310, 340, 343, 350, 362, 409, 410, 440, 442, 485, 486, 498, 508, 512, 518, 520, 524, 537, 542, 568, 569, 579, 581, 632, 645, 672, 678, 726, 738, 777, 810, 885, 889, 897, 900, 926, 926, 967, 972, 986, 993, 998, 1003, 1053, 1073, 1088, 1093, 1115, 1120, 1211, 1212, 1216, 1240, 1243, 1251, 1268, 1296, 1308, 1312, 1677, 1683, 2836, 2839, 2988, 2994, 3047, 3067, 3132, 3173, 3405, 3406, 3570, 3571], "q = (1/2, 0, 1/2)": [74, 82, 87, 91, 94, 96, 105, 113, 114, 115, 115, 133, 136, 136, 152, 159, 161, 178, 182, 188, 192, 195, 197, 207, 208, 212, 224, 236, 243, 251, 258, 258, 271, 300, 308, 308, 332, 346, 355, 356, 410, 411, 432, 444, 490, 494, 501, 509, 512, 513, 516, 518, 531, 535, 564, 581, 588, 589, 635, 646, 674, 675, 728, 744, 787, 790, 885, 887, 895, 898, 940, 940, 961, 964, 967, 974, 996, 998, 1055, 1077, 1080, 1096, 1123, 1125, 1182, 1206, 1218, 1244, 1265, 1272, 1282, 1287, 1294, 1316, 1675, 1682, 2838, 2847, 2971, 2980, 3036, 3076, 3155, 3156, 3404, 3407, 3574, 3579]}, "dispersion_cm-1": {"(ζ, 0, 0)": {"ζ = 0": [0, 0, 0, 49, 75, 88, 88, 97, 109, 121, 123, 125, 132, 136, 146, 147, 151, 155, "…", 3243, 3402, 3404, 3573, 3577], "ζ = 1/4*": [44, 58, 75, 80, 88, 92, 98, 100, 107, 112, 123, 127, 133, 137, 146, "…", 3209, 3403, 3406, 3575, 3578], "ζ = 1/2": [68, 85, 85, 92, 95, 101, 103, 110, 114, 114, 127, 133, 136, 148, 152, "…", 3156, 3404, 3407, 3574, 3578]}, "(0, ζ, 0)": {"ζ = 0": [0, 0, 0, 49, 72, 88, 89, 96, 109, 121, 123, 125, 132, 136, 144, 147, 151, "…", 3244, 3402, 3423, 3573, 3576], "ζ = 1/4*": [35, 44, 50, 70, 77, 85, 92, 98, 102, 111, 122, 124, 127, 132, 140, "…", 3220, 3409, 3422, 3575, 3578], "ζ = 1/2": [39, 67, 73, 75, 76, 88, 89, 100, 105, 107, 117, 119, 125, 140, 142, "…", 3201, 3416, 3419, 3577, 3579]}, "(0, 0, ζ)": {"ζ = 0": [0, 0, 0, 49, 72, 88, 88, 97, 109, 123, 125, 125, 132, 136, 144, 147, 151, "…", 3294, 3401, 3402, 3573, 3574], "ζ = 1/4*": [21, 26, 38, 49, 65, 74, 92, 100, 105, 116, 124, 126, 132, 137, 143, "…", 3294, 3401, 3402, 3573, 3574], "ζ = 1/2": [36, 44, 51, 52, 61, 67, 87, 93, 100, 120, 122, 125, 133, 138, 140, "…", 3294, 3401, 3402, 3573, 3574]}}, "density_of_states": {"bin_width_cm-1": 200, "percent_of_modes": [21, 17, 16, 6, 11, 8, 8, 0, 2, 0, 0, 0, 0, 0, 4, 3, 0, 4]}, "mean_frequency_cm-1": 872, "mean_frequency_by_element_cm-1": {"Ca": 217, "H": 1636, "P": 634, "O": 489}, "debye_temperature_of_the_mean_frequency_K": 1674, "widest_gap_cm-1": 1123, "branch_groups": [{"branches": 36, "range_cm-1": [0, 314], "kinetic_energy_percent": {"O": 69, "Ca": 16, "P": 11}}, {"branches": 4, "range_cm-1": [332, 368], "kinetic_energy_percent": {"O": 92}}, {"branches": 2, "range_cm-1": [394, 414], "kinetic_energy_percent": {"O": 90}}, {"branches": 2, "range_cm-1": [430, 454], "kinetic_energy_percent": {"O": 89}}, {"branches": 14, "range_cm-1": [479, 601], "kinetic_energy_percent": {"O": 62, "H": 19, "P": 18}}, {"branches": 2, "range_cm-1": [621, 646], "kinetic_energy_percent": {"H": 86, "O": 12}}, {"branches": 2, "range_cm-1": [658, 679], "kinetic_energy_percent": {"H": 89}}, {"branches": 2, "range_cm-1": [721, 762], "kinetic_energy_percent": {"H": 88, "O": 11}}, {"branches": 2, "range_cm-1": [776, 835], "kinetic_energy_percent": {"H": 91}}, {"branches": 4, "range_cm-1": [880, 909], "kinetic_energy_percent": {"O": 79, "H": 12}}, {"branches": 2, "range_cm-1": [923, 942], "kinetic_energy_percent": {"H": 52, "O": 32, "P": 15}}, {"branches": 7, "range_cm-1": [955, 1057], "kinetic_energy_percent": {"O": 40, "H": 35, "P": 24}}, {"branches": 15, "range_cm-1": [1071, 1328], "kinetic_energy_percent": {"H": 50, "O": 31, "P": 19}}, {"branches": 2, "range_cm-1": [1674, 1689], "kinetic_energy_percent": {"H": 93}}, {"branches": 2, "range_cm-1": [2812, 2875], "kinetic_energy_percent": {"H": 93}}, {"branches": 2, "range_cm-1": [2954, 3000], "kinetic_energy_percent": {"H": 93}}, {"branches": 2, "range_cm-1": [3020, 3089], "kinetic_energy_percent": {"H": 93}}, {"branches": 2, "range_cm-1": [3111, 3295], "kinetic_energy_percent": {"H": 93}}, {"branches": 2, "range_cm-1": [3399, 3424], "kinetic_energy_percent": {"H": 94}}, {"branches": 2, "range_cm-1": [3570, 3583], "kinetic_energy_percent": {"H": 94}}], "zero_point_energy_meV_per_atom": 162.3, "vibrational_free_energy_meV_per_atom": {"50 K": 162, "100 K": 161, "200 K": 154, "298 K": 143, "600 K": 83, "1000 K": -40}, "vibrational_entropy_J_per_K_mol_atoms": {"50 K": 1.1, "100 K": 3.7, "200 K": 8.9, "298 K": 13.4, "600 K": 24.3, "1000 K": 34.4}, "isochoric_heat_capacity_J_per_K_mol_atoms": {"50 K": 2.3, "100 K": 5.5, "200 K": 9.8, "298 K": 12.9, "600 K": 18.2, "1000 K": 21.0}, "isochoric_specific_heat_at_298_K_J_per_g_K": 0.92, "mean_on_site_force_constant_N_per_m": {"Ca": 132, "H": 229, "P": 1066, "O": 433}, "rms_displacement_along_one_axis_at_298_K_Å": {"Ca": 0.097, "H": 0.171, "P": 0.099, "O": 0.13}, "rms_displacement_along_one_axis_at_0_K_Å": {"Ca": 0.049, "H": 0.133, "P": 0.046, "O": 0.068}, "rms_displacement_by_axis_at_298_K_Å": {"Ca": {"a": 0.095, "b": 0.097, "c": 0.1}, "H": {"a": 0.176, "b": 0.176, "c": 0.164}, "P": {"a": 0.098, "b": 0.103, "c": 0.098}, "O": {"a": 0.129, "b": 0.132, "c": 0.13}}}, "measured": ["Measured: heat capacity 259.2 J/(mol K) for Ca(H2PO4)2(H2O) (298 K).", "Measured: standard entropy 62.1 cal/(mol K) for Ca(H2PO4)2(H2O), or 14.43 J/(K·mol of atoms) (298.16 K, low-temperature calorimetry).", "Measured: standard entropy 260 J/(mol K) for Ca(H2PO4)2(H2O) (298 K)."], "ground_state": {"method": "r²SCAN+rVV10", "program": "dft", "energy_above_hull_meV_per_atom": 0, "magnetic_order": "none"}, "notes_on_the_results": {"notes": ["The zone's boundary is listed only where a wave doubles the cell. The softest mode there has 55% of its kinetic energy on O, 22% on Ca and 21% on P.", "The displacements are rough, since they rest on long waves that slide layers, chains or molecules past one another."]}, "run_times": {"this_property": ["r²SCAN+rVV10 single point, 487 runs: from 6 s (36 atoms, 32 k-points) to 46 s (72 atoms, 16 k-points) on 16 vCPUs, summing to 2.0 h.", "r²SCAN DFPT permittivity and Born charges with their ground state (36 atoms, 30 k-points, further k-points of its own for the field's response): 22 s on 16 vCPUs (Intel Xeon).", "phonopy, phonon spectrum and thermal properties from given force constants (36 atoms): 22 s on 4 vCPUs (AMD EPYC).", "phonopy, phonon density of states from given force constants (36 atoms): 8 s on 4 vCPUs (AMD EPYC).", "phonopy, phonon dispersion from given force constants (36 atoms): 2 s on 4 vCPUs (AMD EPYC).", "Together these used 32 vCPU-hours."]}}